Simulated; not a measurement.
{"formula": "Ba2SmOsO6", "space_group": "Fm-3m", "property": "surface energy and band edges", "of": {"face": "(1 1 1)", "terminations": ["Sm, with Ba at 1.22 Å beneath it as cut", "Ba, with 3 O at 0.09 Å beneath it as cut"]}, "method": {"name": "r²SCAN on a slab", "program": "our DFT code"}, "notes": ["The slab's two sides differ, so its energy and stress are their means, and any pair of numbers is in the order of the terminations.", "The slab is bare and stoichiometric. A learned potential (PET-OMat) chose its cut.", "The values leave out spin–orbit coupling.", "The remaining notes are on the crystal's structure and ground state.", "Sm is calculated as trivalent, with its 4f electrons held in the core, so their moment and levels are left out. Its PAW file is pslibrary's, regenerated with an added f projector that was set by agreement with VASP.", "Sm's empty 4f level may really lie below the conduction band, and narrow the gap.", "The ground state's values with spin–orbit coupling are our DFT code's without it, plus the changes that VASP finds in r²SCAN, since our DFT code can't add it with our PAW files that hold 4f electrons in the core.", "The magnetic orders were compared without spin–orbit coupling, which is strong on Os, and can change which is lowest.", "r²SCAN can choose the wrong magnetic order, or give one to a crystal that really has none."], "caution": "Some of these results are doubtful; see the notes after them.", "structure": {"cell": {"a": 8.473}, "sites": [["Ba", "8c", 0.25, 0.25, 0.25], ["Sm", "4a", 0, 0, 0], ["Os", "4b", 0.5, 0.5, 0.5], ["O", "24e", 0.2685, 0, 0]], "relaxed_in": "r²SCAN", "starting_structure": "a calculated one from the Materials Project", "slab": {"atoms": 100, "thickness_A": 24.5, "surface_cell": {"a": 5.99, "b": 10.37, "gamma": 90.0}}}, "values": {"mean_surface_energy_J_per_m2": null, "ionisation_energy_eV": null, "electron_affinity_eV": null}, "ground_state": {"method": "r²SCAN", "program": "our DFT code", "energy_above_hull_meV_per_atom": 0, "magnetic_order_without_4f_moments": "antiferromagnetic"}, "notes_on_the_results": {"notes": ["As cut, the slab has an electric field inside, from a polar cut or from charge that passes between its sides, and it wasn't relaxed. Another termination of this face needn't have one. Such a field tilts a slab's levels, and makes its energy depend on its thickness. So its figures are unreliable, and none is given as a value.", "The cut breaks 19.3 Ba–O (3.00 Å) and 9.6 Sm–O (2.27 to 2.28 Å) bonds per nm², for the two new faces together.", "The remaining notes are on the crystal's structure and ground state.", "Without a U, the gap in r²SCAN of a compound with moments on an open d shell can be several times too narrow."], "on_the_method": {"known_error": "None applies, since it gives no value."}}, "run_times": {"this_property": ["The learned potential PET-OMat, first guess at the structure, which DFT may not use (20 atoms): 8 s on 4 vCPUs (AMD EPYC).", "The learned potential PET-OMat, screening and relaxations of candidate slabs, 4 runs: from 1.7 min (at most 96 atoms, 1 face) to 4.9 min (at most 96 atoms, 6 faces) on 16 vCPUs (AMD EPYC), summing to 12 min.", "Our DFT code, r²SCAN single point, 16 runs (spin-polarised): from 29 s (40 atoms, 16 k-points, cell with vacuum) to 23 min (100 atoms, 60 k-points, cell with vacuum) on 16 vCPUs (AMD EPYC), summing to 54 min.", "Our DFT code, r²SCAN single point, 2 runs (20 atoms, spin-polarised): 19 s (100 k-points) and 29 s (105 k-points) on 4 vCPUs (AMD EPYC).", "Our DFT code, r²SCAN relaxation in a fixed cell, 8 runs (spin-polarised, cell with vacuum): from 57 s (40 atoms, 49 k-points, 2 steps) to 4.8 min (60 atoms, 12 k-points, 11 steps) on 16 vCPUs (AMD EPYC), summing to 21 min.", "Our DFT code, r²SCAN single point with band energies, 2 runs (spin-polarised, cell with vacuum): 3.6 min (60 atoms, 100 k-points, bands at 17 k-points) and 5.8 min (100 atoms, 15 k-points, bands at 18 k-points) on 16 vCPUs (AMD EPYC).", "Our DFT code, r²SCAN single point with band energies, 2 runs (20 atoms, bands at 1 k-point, spin-polarised): 12 s (32 k-points) and 19 s (64 k-points) on 4 vCPUs (AMD EPYC).", "Our DFT code, HSE06 single point, 3 runs (spin-polarised): from 94 s (20 atoms, 32 k-points) to 2.2 h (40 atoms, 16 k-points, cell with vacuum) on 16 vCPUs (AMD EPYC), summing to 3.8 h.", "Our DFT code, HSE06 single point, unfinished (60 atoms, 6 k-points, spin-polarised, cell with vacuum): 5.0 h on 16 vCPUs (AMD EPYC).", "Together these used 167 vCPU-hours.", "These runs were for 4 cuts of its faces together."]}}